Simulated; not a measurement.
{"formula": "InNbO4", "space_group": "P2/c", "property": "point defect", "of": {"defect": "Nb on In's site"}, "method": {"name": "DD-RSH-CAM supercell at one k-point, with the atoms relaxed from where r²SCAN left them after a search in PBEsol, and corrected for its size, with r²SCAN's changes of energy in a larger supercell of 240 atoms", "program": "VASP 6.6.1, with our DFT code for the band gap and the permittivities, and pydefect 0.10.1 for the correction", "known_error": "This sort of defect wasn't checked systematically, but donors' levels deeper than 0.1 eV were 0.4 eV from measured ones on average, and anion vacancies' 0.2 eV; those tests had no larger supercell and no relaxation in the hybrid."}, "notes": ["Charges from +2 to −2 were calculated, in a supercell of 96 atoms whose images lie 11.3 Å apart. There, at one mean-value k-point, away from Γ, VASP relaxed 27 defect structures with PBEsol, and then, with r²SCAN, the best at each charge that the defect held. A relaxation stops, often at its first step in the second functional, once it is predicted to gain under 4 meV more in the first or 8 meV in the second, and that gain is counted. One that runs out of steps may have up to 50 meV left. The size correction (after Kumagai and Oba) uses a static permittivity of 16 to 26 by axis.", "Where Nb has a partly filled d or f shell, its levels are less sure, since its starting structures and spins come from semilocal functionals, and a hybrid too can misplace such a shell.", "Each charge's spin was chosen at a k-point that splits degenerate levels, and in PBEsol unless another came close there, so a higher one may be the true one. Only the nearest neighbours are listed, so longer bonds may be left out.", "The remaining notes are on the crystal's structure and ground state.", "In a wide-gap oxide of Ti, V, Nb, Ta, Mo or W, the gap in r²SCAN is typically 0 to 15% below the measured edge of absorption, by our tests."], "caution": "Some of these results are doubtful; see the notes after them.", "structure": {"cell": {"a": 4.858, "b": 5.798, "c": 5.153, "beta": 91.02}, "sites": [["In", "2e", 0, 0.1811, 0.25], ["Nb", "2f", 0.5, 0.6782, 0.25], ["O", "4g", 0.2403, 0.1188, 0.5985], ["O", "4g", 0.2851, 0.3974, 0.0615]], "relaxed_in": "r²SCAN", "starting_structure": "a measured one from the Crystallography Open Database"}, "values": {"host_band_gap_eV": 5.95, "stable_charges": [2, 1, 0, -1], "transition_levels": [{"charges": "+2/+1", "above_valence_band_eV": 4.1, "below_conduction_band_eV": 1.85}, {"charges": "+1/0", "above_valence_band_eV": 4.74, "below_conduction_band_eV": 1.21}, {"charges": "0/-1", "above_valence_band_eV": 5.24, "below_conduction_band_eV": 0.71}], "capture_of_a_carrier": {"charge_before": 1, "captures": "hole", "zero_phonon_line_eV": 4.1, "relaxation_energy_eV": 1.06, "mean_phonon_energy_meV": 86, "huang_rhys_factor": 12.4, "classical_barrier_to_nonradiative_capture_eV": 2.17, "emission_peak_if_radiative_eV": 3.04, "emission_width_at_300_K_eV": 0.74}}, "ground_state": {"method": "r²SCAN", "program": "our DFT code", "energy_above_hull_meV_per_atom": 0, "magnetic_order": "none"}, "notes_on_the_results": {"notes": ["VASP then relaxed the perfect cell and five of the defect's structures in DD-RSH-CAM, on the same lattice. The perfect cell's atoms moved by up to 0.03 Å, which gained 0.33 eV, and the defect's structures were given the same moves beforehand. The valence-band top is the perfect cell's highest level, moved by r²SCAN's step from its k-point to the true top. The gap of 5.95 eV is DD-RSH-CAM's by our DFT code on r²SCAN's structure, plus the 0.10 eV by which relaxing widened it at the cell's k-point. DD-RSH-CAM's share of exact exchange falls from 100% at short range to 21% at long range, which is the inverse of the crystal's electronic permittivity, and is half way between at 0.3 Å. Where a band edge is made of d levels whose shell isn't full, DD-RSH-CAM's gap can be far too wide: by 1 to 3 eV in the monoxides from MnO to NiO (Liu et al., 2020, J. Phys.: Condens. Matter 32, 015502). In our tests it is 0.7 eV too wide in TiO₂, whose shell is empty, and in LiCoO₂, whose cobalt has no moment, it is 6.5 eV where HSE06 gives 4.2.", "With r²SCAN, VASP also relaxed the states that are stable or nearly so in a larger supercell, of 240 atoms whose images lie 15.5 Å apart, and corrected them likewise. That changed their energies by −0.01 eV at +2, −0.02 eV at +1, −0.01 eV at 0 and −0.02 eV at −1. DD-RSH-CAM wasn't run in that cell, and its energies at those charges are given the same changes.", "As the Fermi level rises through the gap, the defect's charge goes from +2 to +1, then 0, then −1. (+2/+1) lies 4.10 eV above the valence-band top and 1.85 eV below the conduction-band bottom. (+1/0) lies 4.74 eV above the valence-band top and 1.21 eV below the conduction-band bottom. (0/−1) lies 5.24 eV above the valence-band top and 0.71 eV below the conduction-band bottom.", "Counting from the valence-band top, the study from r²SCAN's energies, in HSE06's gap of 4.8 eV, has (+2/+1) at 3.68 eV; (+1/0) at 4.08 eV. That puts (+2/+1) 1.13 eV and (+1/0) 0.73 eV below HSE06's conduction-band bottom.", "At a charge of +2, it has 6 O at 1.90 to 2.18 Å, where In had 6 O at 2.12 to 2.25 Å. At a charge of +1, with one unpaired electron and 85% of the atoms' spin on one Nb, it has 6 O at 1.93 to 2.18 Å, where In had 6 O at 2.12 to 2.25 Å. At a charge of 0, with two unpaired electrons and 82% of the atoms' spin on one Nb, it has 6 O at 2.10 to 2.18 Å, where In had 6 O at 2.12 to 2.25 Å. At a charge of −1, with three unpaired electrons and 85% of the atoms' spin on two Nb, it has 6 O at 2.06 to 2.18 Å, where In had 6 O at 2.12 to 2.25 Å.", "The defect's own relaxation in DD-RSH-CAM gained 0.07 eV at +2, 0.06 eV at +1, 0.13 eV at 0, 0.43 eV at −1 and 0.19 eV at −2.", "At a charge of +1 the defect can capture a hole from the valence-band top, which frees 4.10 eV. The atoms then move, by 1.7 amu^½ Å in mass-weighted distance, and give 1.06 eV to phonons, so the emission peaks at 3.04 eV. Of that relaxation, 0.32 eV is the correction for the cell's size, mostly for the ions' polarisation beyond it. The motion and its forces are only those within the cell. By the forces that set off that motion, the phonons' mean energy is 86 meV, and so the Huang–Rhys factor is 12. That makes the band 0.71 eV wide at half its height in the cold, and 0.74 eV at 300 K. The two states' parabolas cross 2.2 eV up, which is the classical barrier to capture without light. Any error in DD-RSH-CAM's gap passes into these energies. Stiff modes rule the phonons' mean energy, so the Huang–Rhys factor is a lower bound. This hybrid's light wasn't checked against measurement.", "In the study in r²SCAN, the last electron at a charge of −1 is bound hardly more deeply, if at all, than one that traps itself in the perfect crystal, which gains 0.21 eV with its self-interaction avoided. So it may belong or pass to the host, and that charge may not be stable."]}, "run_times": {"this_property": ["Our DFT code, r²SCAN DFPT permittivity and Born charges with their ground state (12 atoms, 72 k-points, further k-points of its own for the field's response): 17 s on 4 vCPUs (Intel Xeon 6975P-C).", "Our DFT code, RPA@r²SCAN dielectric matrix at one q-point with its ground state (12 atoms, 4 k-points, 1,303 empty bands, 150 eV screening cutoff): 20 s on 16 vCPUs (AMD EPYC).", "Our DFT code, DD-RSH-CAM single point (12 atoms, 36 k-points): 25 s on 16 vCPUs (AMD EPYC).", "Our DFT code, DD-RSH-CAM's screened stand-in single point with band energies (12 atoms, 36 k-points, bands at 12 k-points): 74 s on 16 vCPUs (AMD EPYC).", "Our DFT code, r²SCAN single point (12 atoms, 72 k-points): 4 s on 4 vCPUs (AMD EPYC 9R45).", "Our DFT code, HSE06 single point with band energies (12 atoms, 36 k-points, bands at 12 k-points): 70 s on 16 vCPUs (AMD EPYC).", "Our DFT code, r²SCAN single point with band energies (12 atoms, 128 k-points, bands at 4 k-points): 10 s on 4 vCPUs (AMD EPYC).", "Our DFT code, r²SCAN DFPT Γ-point phonons, permittivity and Born charges with their ground state (12 atoms, 72 k-points, further k-points of its own for the field's response): 79 s on 4 vCPUs (Intel Xeon Platinum 8375C).", "pydefect, finite-size charge corrections, 31 runs: 2 to 4 s each on 4 vCPUs, summing to 92 s.", "Its runs, timed or not, include those on the perfect crystal, and the semilocal search for the defect's structures."]}}